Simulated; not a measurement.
{"formula": "CuAlS2", "space_group": "I-42d", "property": "relaxed structure and ground state", "method": {"name": "LDA", "program": "dft", "in_general": "The crystal is relaxed with density functional theory in a plane-wave PAW code, using LDA, the local density approximation, with spin. DFT starts from a learned potential's guess (PET-MAD or PET-OMat) where that lies near the starting structure, and from the starting structure too where the guess goes far. A few collinear magnetic orders are tried wherever a moment survives, and the relaxation keeps the starting symmetry unless such an order lowers it. All this is at 0 K, for perfectly ordered crystals, without zero-point energy, spin–orbit coupling, a Hubbard U or long-range dispersion forces.", "caveats": ["Its PAW files were made for PBE, and in tests two programs' LDA formation energies typically differed by 0.01 eV per atom, and by 0.02 in oxides."]}, "values": {"volume_Å3_per_atom": 17.56, "density_g_per_cm3": 3.66, "formation_energy_eV_per_atom": -0.879, "band_gap_eV": 1.86, "least_direct_gap_eV": 1.86, "magnetic_order": "none"}, "structure": {"cell": {"a": 5.202, "c": 10.381}, "sites": [["Cu", "4a", 0, 0, 0], ["Al", "4b", 0, 0, 0.5], ["S", "8d", 0.2498, 0.25, 0.125]], "relaxed_in": "LDA", "starting_structure": "a measured one from the Crystallography Open Database", "before_relaxation": {"space_group": "I-42d", "cell": {"a": 5.334, "c": 10.444}, "sites": [["Cu", "4a", 0, 0, 0], ["Al", "4b", 0, 0, 0.5], ["S", "8d", 0.268, 0.25, 0.125]]}}, "measured": ["Measured at an unlisted temperature: a = 5.334 Å and c = 10.444 Å (Brandt et al., Solid State Communications, 1973; COD 9009930). The relaxed volume is 5.5% smaller. In the measured cell, the relaxed fractional coordinates put every atom within 0.10 Å of its measured place."], "notes_on_the_results": {"notes": ["Relaxed CuAlS₂: space group I-42d, 8 atoms in the primitive cell, 17.56 Å³ per atom, 3.66 g/cm³", "Neighbours: Cu has 4 S at 2.25 Å [CuS₄ tetrahedron]. Al has 4 S at 2.25 Å [AlS₄ tetrahedron]. S has 2 Cu at 2.25 Å and 2 Al at 2.25 Å. The shortest Cu–Cu distance is 3.67 Å, Cu–Al 3.67 Å and Al–Al 3.67 Å.", "Formation energy: −0.879 eV per atom, from fcc Cu (space group Fm-3m), fcc Al (space group Fm-3m) and orthorhombic S₈ (space group Fddd).", "Magnetism: no moments survive from a start with parallel spins.", "Band gap (LDA): 1.86 eV, direct, at Γ."]}, "run_times": {"this_calculation": ["LDA single point, 2 runs (8 atoms): 3 s (75 k-points, spin-polarised) and 3 s (245 k-points) on 4 vCPUs (AMD EPYC).", "LDA relaxation (8 atoms, 75 k-points, 5 steps): 6 s on 4 vCPUs (AMD EPYC).", "LDA single point with band energies, 2 runs (8 atoms, 75 k-points): 2 s (bands at 3 k-points) and 5 s (bands at 55 k-points) on 4 vCPUs (AMD EPYC).", "Together these used 76 vCPU-seconds."]}}